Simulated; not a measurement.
{"series": "Capture at the levels of N_O in polar orthorhombic HfO₂", "what_changes": "the charge", "about": "These values are gathered from the members' own records, and the series may have further members that aren't given here. A pair of members is compared in the methods that have both. The methods disagree on it if two put it in opposite orders, each by more than any stated margin, and it's otherwise too close to tell if one is within that margin. Signs are counted likewise. A percentage is null where the mean size is within the margin. Agreement between methods doesn't show that they're right.", "quantities": [{"quantity": "the level above the valence band, in eV", "methods_and_checks": ["DFT, in supercells of 120 to 224 sites, with the screened hybrid HSE06, r²SCAN with 1/ε∞ of exact exchange (DD-r²SCAN), the middle-range hybrid HISS and plain r²SCAN. Each has its own band edges and its own curves, along the line between the two charges' minima. A small v is a vacancy. HSE06's levels passed their lab check, missing 55 measured ones, mostly in Si, Ge and GaN, by 0.13 eV on average (10% of the gap), while HISS's and r²SCAN's failed it. HSE06's differences within a host missed by 0.14 eV, nearly their own mean size, its only three in oxides were about 0.4 eV too shallow, and no gate oxide or silicon nitride was checked."], "members": [{"member": "(+7/+6)", "note": "It lies on site 2 of O's 2 kinds (4 Hf at a mean 2.18 Å in the crystal). +6 is never the stable charge. Its own record has further notes. At charges of +5 and above the search for structures is much less sure in this polar host. In N_O(+7), N has left its site. In N_O(+6), N has left its site.", "HSE06": 1.36, "DD-r²SCAN": 1.6, "HISS": 1.88, "r²SCAN": 0.4}, {"member": "(+4/+3)", "note": "It lies on site 1 of O's 2 kinds (3 Hf at a mean 2.10 Å in the crystal). +4 is never the stable charge. Its own record has further notes. In N_O(+4), N has left its site. In N_O(+3), N has left its site.", "HSE06": 0.93, "DD-r²SCAN": 1.31, "HISS": 1.41, "r²SCAN": 0.2}, {"member": "(+3/+2)", "note": "It lies on site 1 of O's 2 kinds (3 Hf at a mean 2.10 Å in the crystal). Its own record has further notes. In N_O(+3), N has left its site.", "HSE06": 1.61, "DD-r²SCAN": 1.78, "HISS": 2.07, "r²SCAN": 0.65}, {"member": "(+1/0)", "note": "It lies on site 1 of O's 2 kinds (3 Hf at a mean 2.10 Å in the crystal). Its own record has further notes.", "HSE06": 1.79, "DD-r²SCAN": 1.94, "HISS": 2.23, "r²SCAN": 0.81}], "agreement": {"margin": 0.03, "all methods": {"on_each_member's_sign": {"disagree": 0}, "on_each_pair's_order": {"disagree": 0}}, "DD-r²SCAN against HSE06": {"on_each_member's_sign": {"disagree": 0}, "on_each_pair's_order": {"disagree": 0}, "mean_difference": 0.235, "mean_absolute_difference_as_percent_of_the_mean_size": 16.5, "mean_absolute_difference_in_changes_between_members_as_percent_of_their_mean_size": 26.9}, "HISS against HSE06": {"on_each_member's_sign": {"disagree": 0}, "on_each_pair's_order": {"disagree": 0}, "mean_difference": 0.475, "mean_absolute_difference_as_percent_of_the_mean_size": 33.4, "mean_absolute_difference_in_changes_between_members_as_percent_of_their_mean_size": 9.2}, "r²SCAN against HSE06": {"on_each_member's_sign": {"disagree": 0}, "on_each_pair's_order": {"disagree": 0}, "mean_difference": -0.907, "mean_absolute_difference_as_percent_of_the_mean_size": 63.8, "mean_absolute_difference_in_changes_between_members_as_percent_of_their_mean_size": 26.5}}}, {"quantity": "the mean of the two charges' relaxation energies, in eV", "methods_and_checks": ["DFT, in supercells of 120 to 224 sites, with the screened hybrid HSE06, r²SCAN with 1/ε∞ of exact exchange (DD-r²SCAN), the middle-range hybrid HISS and plain r²SCAN. Each has its own band edges and its own curves, along the line between the two charges' minima. A small v is a vacancy. These missed their lab check: 20 in HSE06, mostly in GaN, were too large by 0.17 eV on average (53% of their mean), as an offset and not a factor, though changes within a host were good to 28%."], "members": [{"member": "(+7/+6)", "note": "It lies on site 2 of O's 2 kinds (4 Hf at a mean 2.18 Å in the crystal). +6 is never the stable charge. Its own record has further notes. At charges of +5 and above the search for structures is much less sure in this polar host. In N_O(+7), N has left its site. In N_O(+6), N has left its site. r²SCAN's rests on an extended curve. In r²SCAN the relaxation energy of N_O(+7) is from a calculated point that the curves leave out, where the carrier has partly spread.", "HSE06": 3.23, "DD-r²SCAN": 3.39, "HISS": 3.62}, {"member": "(+4/+3)", "note": "It lies on site 1 of O's 2 kinds (3 Hf at a mean 2.10 Å in the crystal). +4 is never the stable charge. Its own record has further notes. In N_O(+4), N has left its site. In N_O(+3), N has left its site. r²SCAN's rests on an extended curve.", "HSE06": 1.38, "DD-r²SCAN": 1.44, "HISS": 1.51, "r²SCAN": 1.2}, {"member": "(+3/+2)", "note": "It lies on site 1 of O's 2 kinds (3 Hf at a mean 2.10 Å in the crystal). Its own record has further notes. In N_O(+3), N has left its site. r²SCAN's rests on an extended curve.", "HSE06": 3.09, "DD-r²SCAN": 3.25, "HISS": 3.46, "r²SCAN": 2.74}, {"member": "(+1/0)", "note": "It lies on site 1 of O's 2 kinds (3 Hf at a mean 2.10 Å in the crystal). Its own record has further notes.", "HSE06": 3.17, "DD-r²SCAN": 3.31, "HISS": 3.54, "r²SCAN": 2.76}]}, {"quantity": "the classical barrier to capturing an electron, in eV, where the level is in the gap and the curves give one under 2.5", "methods_and_checks": ["DFT, in supercells of 120 to 224 sites, with the screened hybrid HSE06, r²SCAN with 1/ε∞ of exact exchange (DD-r²SCAN), the middle-range hybrid HISS and plain r²SCAN. Each has its own band edges and its own curves, along the line between the two charges' minima. A small v is a vacancy. These missed their lab check: half of 16 in HSE06 were 0.12 to 2.3 eV where the measured activation energy is under 0.09, so a high one doesn't show that the real capture is slow."], "members": [{"member": "(+7/+6)", "note": "It lies on site 2 of O's 2 kinds (4 Hf at a mean 2.18 Å in the crystal). +6 is never the stable charge. Its own record has further notes. At charges of +5 and above the search for structures is much less sure in this polar host. In N_O(+7), N has left its site. In N_O(+6), N has left its site. HSE06's, DD-r²SCAN's, HISS's and r²SCAN's rest on an extended curve.", "HSE06": 0.0, "DD-r²SCAN": 0.01, "HISS": 0.0, "r²SCAN": 0.0}, {"member": "(+4/+3)", "note": "It lies on site 1 of O's 2 kinds (3 Hf at a mean 2.10 Å in the crystal). +4 is never the stable charge. Its own record has further notes. In N_O(+4), N has left its site. In N_O(+3), N has left its site. HSE06's is over 2.5."}, {"member": "(+3/+2)", "note": "It lies on site 1 of O's 2 kinds (3 Hf at a mean 2.10 Å in the crystal). Its own record has further notes. In N_O(+3), N has left its site. HSE06's, DD-r²SCAN's, HISS's and r²SCAN's rest on an extended curve.", "HSE06": 0.0, "DD-r²SCAN": 0.03, "HISS": 0.0, "r²SCAN": 0.0}, {"member": "(+1/0)", "note": "It lies on site 1 of O's 2 kinds (3 Hf at a mean 2.10 Å in the crystal). Its own record has further notes. HSE06's, DD-r²SCAN's, HISS's and r²SCAN's rest on an extended curve.", "HSE06": 0.0, "DD-r²SCAN": 0.0, "HISS": 0.01, "r²SCAN": 0.0}], "agreement": {"margin": 0.03, "all methods": {"on_each_member's_sign": {"agree": 0, "disagree": 0}, "on_each_pair's_order": {"agree": 0, "disagree": 0}}, "DD-r²SCAN against HSE06": {"on_each_member's_sign": {"agree": 0, "disagree": 0}, "on_each_pair's_order": {"agree": 0, "disagree": 0}, "mean_difference": 0.0133, "mean_absolute_difference_as_percent_of_the_mean_size": null, "mean_absolute_difference_in_changes_between_members_as_percent_of_their_mean_size": null}, "HISS against HSE06": {"on_each_member's_sign": {"agree": 0, "disagree": 0}, "on_each_pair's_order": {"agree": 0, "disagree": 0}, "mean_difference": 0.00333, "mean_absolute_difference_as_percent_of_the_mean_size": null, "mean_absolute_difference_in_changes_between_members_as_percent_of_their_mean_size": null}, "r²SCAN against HSE06": {"on_each_member's_sign": {"agree": 0, "disagree": 0}, "on_each_pair's_order": {"agree": 0, "disagree": 0}, "mean_difference": 0.0, "mean_absolute_difference_as_percent_of_the_mean_size": null, "mean_absolute_difference_in_changes_between_members_as_percent_of_their_mean_size": null}}}, {"quantity": "the classical barrier to capturing a hole, in eV, where the level is in the gap and the curves give one under 2.5", "methods_and_checks": ["DFT, in supercells of 120 to 224 sites, with the screened hybrid HSE06, r²SCAN with 1/ε∞ of exact exchange (DD-r²SCAN), the middle-range hybrid HISS and plain r²SCAN. Each has its own band edges and its own curves, along the line between the two charges' minima. A small v is a vacancy. These missed their lab check: half of 16 in HSE06 were 0.12 to 2.3 eV where the measured activation energy is under 0.09, so a high one doesn't show that the real capture is slow."], "members": [{"member": "(+7/+6)", "note": "It lies on site 2 of O's 2 kinds (4 Hf at a mean 2.18 Å in the crystal). +6 is never the stable charge. Its own record has further notes. At charges of +5 and above the search for structures is much less sure in this polar host. In N_O(+7), N has left its site. In N_O(+6), N has left its site."}, {"member": "(+4/+3)", "note": "It lies on site 1 of O's 2 kinds (3 Hf at a mean 2.10 Å in the crystal). +4 is never the stable charge. Its own record has further notes. In N_O(+4), N has left its site. In N_O(+3), N has left its site.", "HSE06": 0.04, "DD-r²SCAN": 0.0, "HISS": 0.0}, {"member": "(+3/+2)", "note": "It lies on site 1 of O's 2 kinds (3 Hf at a mean 2.10 Å in the crystal). Its own record has further notes. In N_O(+3), N has left its site."}, {"member": "(+1/0)", "note": "It lies on site 1 of O's 2 kinds (3 Hf at a mean 2.10 Å in the crystal). Its own record has further notes.", "HSE06": 0.07, "DD-r²SCAN": 0.02, "HISS": 0.01}]}]}